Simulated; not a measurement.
{"formula": "Ag5Au6Sb", "space_group": "Immm", "property": "orbital make-up of the electronic states", "method": {"name": "r²SCAN, with Löwdin's projections of the states", "program": "our DFT code", "known_error": "In our tests on 61 crystals, our DFT code and VASP agreed within 0.05 eV on a centre and 1 point on a share nine times in ten, but another choice of orbitals often changes a share by 10 to 60% of itself, and typically moves a centre by 0.1 eV, or by 0.3 for an early metal's d and 0.7 for a metal's p."}, "notes": ["Our DFT code projects the states on free atoms' orbitals, made orthogonal by Löwdin's method, and our own script averages over energy, so counts and shares are approximate.", "A shell's centre is the mean energy of the middle 80% of its filled states, over all its element's atoms, and its marks are the means around their 10% and 90% points. Its count includes its share of the bonds, so a formally empty shell has one too.", "Energies are from the Fermi level, and states are counted down to −12 eV, or −17 for Sb 5s and Sb 5p. A shell may have gaps between its marks, so its centre is a mean and needn't be a level. Weight in a distant band can pull a mark far out, and the centre too.", "Densities of states are of both spins, and are converged to about 5%, except beside narrow peaks and in dips. Those at the Fermi level are averaged over about 0.1 eV, so beside a steep edge they take in its tail.", "These states are calculated without spin–orbit coupling, which would split Au 5d and Sb 5p."], "caution": "Some of these results are doubtful; see the notes after them.", "structure": {"cell": {"a": 4.179, "b": 8.263, "c": 12.535}, "sites": [["Ag", "2a", 0, 0, 0], ["Ag", "4i", 0, 0, 0.3267], ["Ag", "4j", 0.5, 0, 0.1646], ["Au", "4h", 0, 0.2559, 0.5], ["Au", "8l", 0, 0.2474, 0.1688], ["Sb", "2d", 0.5, 0, 0.5]], "relaxed_in": "r²SCAN", "starting_structure": "a calculated one from the Alexandria database"}, "values": {"filled_shells": {"Ag 4d": {"electrons_per_atom": 9.9, "centre_eV": -4.63, "lower_mark_eV": -6.2, "upper_mark_eV": -3.0}, "Au 5d": {"electrons_per_atom": 9.8, "centre_eV": -4.37, "lower_mark_eV": -6.1, "upper_mark_eV": -2.7}, "Sb 5s": {"electrons_per_atom": 1.9, "centre_eV": -9.44, "lower_mark_eV": -11.3, "upper_mark_eV": -2.1}, "Sb 5p": {"electrons_per_atom": 3.6, "centre_eV": -4.04, "lower_mark_eV": -7.2, "upper_mark_eV": -0.5}}, "states_at_the_fermi_level_per_eV_per_atom": 0.26, "mean_states_per_eV_per_atom_in_ranges_from_the_fermi_level": {"−1.5 to 0 eV": 0.29, "−0.3 to 0 eV": 0.28, "0 to 0.3 eV": 0.28, "0 to 1.5 eV": 0.26}, "shares_at_the_fermi_level_percent": {"Sb 5p": 20, "Au 5d": 15, "Ag 4d": 7, "Sb 5s": 2, "the rest": 57}, "states_at_the_fermi_level_per_eV_per_atom_of_its_element": {"Ag 4d": 0.044, "Au 5d": 0.075, "Sb 5s": 0.05, "Sb 5p": 0.61}}, "ground_state": {"method": "r²SCAN", "program": "our DFT code", "energy_above_hull_meV_per_atom": 47, "magnetic_order": "none"}, "notes_on_the_results": {"notes": ["Within 1.5 eV of the Fermi level the density of states, per eV and atom and averaged over about 0.1 eV, is highest (0.34) at −0.95 eV. Within 1.5 eV of the Fermi level it is lowest (0.24) at +0.90 eV.", "The rest of the states lies in shells that aren't named, such as most elements' outer s, or in no orbital, as between the atoms. At the Fermi level it is so large that the named shells are a poor description. Most metals' empty p shells aren't projected on, so their neighbours' counts and shares take in part of that weight."]}, "run_times": {"this_property": ["Our DFT code, r²SCAN single point with density of states (12 atoms, 10×10×10 k-mesh, 18×18×18 k-mesh for the density of states): 3.5 min on 16 vCPUs (Intel Xeon)."]}}